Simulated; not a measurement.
{"formula": "Na3H2Cl", "space_group": "P-3m1", "property": "spin–orbit splittings at the band edges", "method": {"name": "r²SCAN with spin–orbit coupling", "program": "dft", "known_error": "In our tests on 11 semiconductors with no atom heavier than tellurium, r²SCAN's split-off energies were typically 5% under the measured ones (in Carrier and Wei, arXiv:cond-mat/0403409), while its gaps are usually too narrow, and its spin splittings have had only one test against measurement (Sakano et al., arXiv:1205.3005)."}, "notes": ["The bands, and so the gap, were made self-consistent with spin–orbit coupling, with no atom moved.", "The crystal has an inversion, which with time reversal keeps every level twofold, so no band's spins are split.", "Coordinates of k are in the reciprocal axes of the conventional cell.", "The remaining notes are on the crystal's structure and ground state.", "The gap in r²SCAN is typically 20 to 30% too narrow, by our tests."], "structure": {"cell": {"a": 3.637, "c": 8.894}, "sites": [["Na", "1a", 0, 0, 0], ["Na", "2d", "1/3", "2/3", 0.3056], ["H", "2d", "1/3", "2/3", 0.8477], ["Cl", "1b", 0, 0, 0.5]], "relaxed_in": "r²SCAN", "starting_structure": "a calculated one from the Open Quantum Materials Database"}, "values": {"r²SCAN_gap_without_the_coupling_eV": 4.59, "r²SCAN_gap_with_the_coupling_eV": 4.59, "valence_top_at": "near k = (0.24, 0.31, 0.36)", "conduction_bottom_at": "M", "valence_spin_splitting_meV": 0, "valence_spin_splitting_coefficient_α_eV_Å": 0, "conduction_spin_splitting_meV": 0, "conduction_spin_splitting_coefficient_α_eV_Å": 0}, "ground_state": {"method": "r²SCAN", "program": "dft", "energy_above_hull_meV_per_atom": 38, "magnetic_order": "none"}, "notes_on_the_results": {"notes": ["Without the coupling, neither edge is a threefold level that lies clear of the other bands, so no split-off energy is given."]}, "run_times": {"this_property": ["r²SCAN+SOC single point with band energies (6 atoms, 144 k-points, with a search for the band edges over many further k-points): 13 s on 16 vCPUs (Intel Xeon)."]}}